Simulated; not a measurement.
{"formula": "CaY5In6", "space_group": "Immm", "property": "orbital make-up of the electronic states", "method": {"name": "r²SCAN, with Löwdin's projections of the states", "program": "our DFT code", "known_error": "In our tests on 61 crystals, our DFT code and VASP agreed within 0.05 eV on a centre and 1 point on a share nine times in ten, but another choice of orbitals often changes a share by 10 to 60% of itself, and typically moves a centre by 0.1 eV, or by 0.3 for an early metal's d and 0.7 for a metal's p."}, "notes": ["Our DFT code projects the states on free atoms' orbitals, made orthogonal by Löwdin's method, and our own script averages over energy, so counts and shares are approximate.", "A shell's centre is the mean energy of the middle 80% of its filled states, over all its element's atoms, and its marks are the means around their 10% and 90% points. Its count includes its share of the bonds, so a formally empty shell has one too.", "Energies are from the Fermi level, and states are counted down to −17 eV. A shell may have gaps between its marks, so its centre is a mean and needn't be a level. Weight in a distant band can pull a mark far out, and the centre too.", "Densities of states are of both spins, and are converged to about 5%, except beside narrow peaks and in dips. Those at the Fermi level are averaged over about 0.1 eV, so beside a steep edge they take in its tail.", "The rest of the states lies in shells that aren't named, such as most elements' outer s, or in no orbital, as between the atoms. Most metals' empty p shells aren't projected on, so their neighbours' counts and shares take in part of that weight.", "The empty d shell of Ca is projected on for the shares, and not for the counts.", "The d shells of Ca and Y are wide enough to take in part of the neighbours' states, so their weight in the filled states and at the Fermi level can be too high.", "These states are calculated without spin–orbit coupling, which would split In 5p."], "structure": {"cell": {"a": 5.312, "b": 7.552, "c": 15.962}, "sites": [["Ca", "2a", 0, 0, 0], ["Y", "2d", 0.5, 0, 0.5], ["Y", "4i", 0, 0, 0.3315], ["Y", "4j", 0.5, 0, 0.162], ["In", "4h", 0, 0.243, 0.5], ["In", "8l", 0, 0.2535, 0.168]], "relaxed_in": "r²SCAN", "starting_structure": "a calculated one from the Alexandria database"}, "values": {"filled_shells": {"Y 4d": {"electrons_per_atom": 2.1, "centre_eV": -2.02, "lower_mark_eV": -5.7, "upper_mark_eV": -0.3}, "In 5s": {"electrons_per_atom": 1.2, "centre_eV": -5.86, "lower_mark_eV": -7.3, "upper_mark_eV": -3.1}, "In 5p": {"electrons_per_atom": 2.3, "centre_eV": -2.17, "lower_mark_eV": -5.2, "upper_mark_eV": -0.7}}, "states_at_the_fermi_level_per_eV_per_atom": 0.46, "mean_states_per_eV_per_atom_in_ranges_from_the_fermi_level": {"−1.5 to 0 eV": 0.54, "−0.3 to 0 eV": 0.53, "0 to 0.3 eV": 0.48, "0 to 1.5 eV": 0.99}, "shares_at_the_fermi_level_percent": {"Y 4d": 63, "In 5p": 23, "In 5s": 5, "Ca 3d": 5, "the rest": 5}, "states_at_the_fermi_level_per_eV_per_atom_of_its_element": {"Ca 3d": 0.25, "Y 4d": 0.7, "In 5s": 0.046, "In 5p": 0.21}}, "ground_state": {"method": "r²SCAN", "program": "our DFT code", "energy_above_hull_meV_per_atom": 15, "magnetic_order": "none"}, "notes_on_the_results": {"notes": ["Within 1.5 eV of the Fermi level the density of states, per eV and atom and averaged over about 0.1 eV, is highest (1.54) at +1.05 eV. Within 1.5 eV of the Fermi level it is lowest (0.45) at +0.05 eV."]}, "run_times": {"this_property": ["Our DFT code, r²SCAN single point with density of states, 2 runs (12 atoms, 7×7×7 k-mesh, 13×13×13 k-mesh for the density of states): 63 to 64 s each on 16 vCPUs (AMD EPYC).", "Of these, the runs added for the analysis of the shells (methods run: r²SCAN) used 17 vCPU-minutes.", "Of these, the runs added for the analysis of the Fermi level (methods run: r²SCAN) used 17 vCPU-minutes.", "A calculation may also rest on runs that weren't added for it."]}}